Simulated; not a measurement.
{"formula": "SrBi2Ta2O9", "space_group": "I4/mmm", "property": "spin–orbit splittings at the band edges", "method": {"name": "r²SCAN with spin–orbit coupling", "program": "dft", "known_error": "In our tests on 11 semiconductors with no atom heavier than tellurium, r²SCAN's split-off energies were typically 5% under the measured ones (in Carrier and Wei, arXiv:cond-mat/0403409), while its gaps are usually too narrow, and its spin splittings have had only one test against measurement (Sakano et al., arXiv:1205.3005)."}, "notes": ["The bands, and so the gap, were made self-consistent with spin–orbit coupling, with no atom moved.", "The crystal has an inversion, which with time reversal keeps every level twofold, so no band's spins are split.", "Coordinates of k are in the reciprocal axes of the conventional cell.", "The remaining notes are on the crystal's structure and ground state.", "A real form can lie above another if it is made at high pressure or temperature. DFT can also misrank two forms, as r²SCAN puts rutile above anatase, and hcp Co above bcc.", "With spin–orbit coupling a gap in r²SCAN is usually too narrow, so it needn't be nearer the real one than the gap without."], "caution": "Some of these results are doubtful; see the notes after them.", "values": {"r²SCAN_gap_without_the_coupling_eV": 2.7, "r²SCAN_gap_with_the_coupling_eV": 2.27, "valence_top_at": "near k = (0.5, 0.5, 0.01)", "conduction_bottom_at": "zone-boundary point k = (0, 0, 1)", "valence_spin_splitting_meV": 0, "valence_spin_splitting_coefficient_α_eV_Å": 0, "conduction_spin_splitting_meV": 0, "conduction_spin_splitting_coefficient_α_eV_Å": 0}, "measured": ["Measured on SrBi2Ta2O9 (Cmc21): band gap 3.94 eV (photoconductivity)."], "structure": {"cell": {"a": 3.905, "c": 24.673}, "sites": [["Sr", "2a", 0, 0, 0], ["Bi", "4e", 0, 0, 0.2005], ["Ta", "4e", 0, 0, 0.4138], ["O", "2b", 0, 0, 0.5], ["O", "4d", 0, 0.5, 0.25], ["O", "4e", 0, 0, 0.3377], ["O", "8g", 0, 0.5, 0.0774]], "relaxed_in": "r²SCAN", "starting_structure": "a calculated one from the Materials Project"}, "ground_state": {"method": "r²SCAN", "program": "dft", "energy_above_hull_meV_per_atom": 21, "magnetic_order": "none"}, "notes_on_the_results": {"notes": ["Without the coupling, the conduction edge at Γ has three levels within 115 meV. With it, the second pair of levels there lies 77 meV higher than the first, and the third 389 meV higher. The closest fit to one threefold level has a split-off energy of 339 meV, with the reverse of the coupling's sign in p orbitals. That doesn't count as a value, since without the coupling another level lies only 188 meV beyond them, and may be among those pairs.", "Without the coupling, the valence edge isn't a threefold level that lies clear of the other bands, so it gets no split-off energy.", "The remaining notes are on the crystal's structure and ground state.", "The crystal lies 21 meV per atom above another structure of this formula, a measured one (COD 1525918) in space group Cmc2_1.", "Without spin–orbit coupling, a wide gap in r²SCAN of an oxide of Bi is typically within about 10% of the measured edge of absorption."]}, "run_times": {"this_property": ["r²SCAN+SOC single point with band energies (14 atoms, 49 k-points, with a search for the band edges over many further k-points): 15 s on 16 vCPUs (AMD EPYC)."]}}